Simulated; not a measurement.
{"formula": "C13H14AgClN2O4S2", "space_group": "P-1", "property": "band gap", "method": {"name": "HSE06, without phonons or spin–orbit coupling, but for the values that name the coupling", "program": "dft", "known_error": "In our tests on 80 compounds of Cu or Ag, HSE06 missed the measured gap by 0.35 eV on average, and was usually too narrow."}, "notes": ["HSE06's band edges were sought on its k-mesh, at points where the ground state's bands lie at or near their edges, and where its own levels pointed to a narrower gap. So a place that symmetry doesn't fix is usually taken from those bands, and is only rough.", "Coordinates of k are in the reciprocal axes of the conventional cell."], "structure": {"cell": {"a": 7.891, "b": 8.924, "c": 11.272, "alpha": 78.46, "beta": 85.66, "gamma": 83.55}, "sites": [["Ag", "2i", 0.1012, 0.4062, 0.1793], ["C", "2i", 0.1151, 0.6666, 0.5799], ["C", "2i", 0.1258, 0.405, 0.6573], ["C", "2i", 0.1474, 0.9645, 0.8565], ["C", "2i", 0.1698, 0.0908, 0.7457], ["C", "2i", 0.2345, 0.6448, 0.487], ["C", "2i", 0.2419, 0.3729, 0.5638], ["C", "2i", 0.244, 0.8146, 0.8324], ["C", "2i", 0.2962, 0.4948, 0.4786], ["C", "2i", 0.3044, 0.4979, 0.9339], ["C", "2i", 0.3621, 0.2405, 0.0178], ["C", "2i", 0.4181, 0.4849, 0.8345], ["C", "2i", 0.4955, 0.6577, 0.1705], ["C", "2i", 0.4743, 0.2172, 0.9214], ["O", "2i", 0.1417, 0.1104, 0.28], ["O", "2i", 0.2554, 0.0181, 0.4729], ["O", "2i", 0.3841, 0.2128, 0.3312], ["O", "2i", 0.4068, 0.9579, 0.2956], ["N", "2i", 0.0617, 0.5499, 0.6642], ["N", "2i", 0.2803, 0.3785, 0.0255], ["H", "2i", 0.0116, 0.9498, 0.8756], ["H", "2i", 0.0579, 0.7806, 0.5879], ["H", "2i", 0.1227, 0.06, 0.6662], ["H", "2i", 0.1953, 0.9951, 0.9362], ["H", "2i", 0.2142, 0.7925, 0.7449], ["H", "2i", 0.2755, 0.7434, 0.4234], ["H", "2i", 0.2872, 0.2562, 0.5561], ["H", "2i", 0.3042, 0.1102, 0.7284], ["H", "2i", 0.3352, 0.1479, 0.0929], ["H", "2i", 0.3818, 0.8173, 0.8329], ["H", "2i", 0.3863, 0.4703, 0.406], ["H", "2i", 0.4054, 0.6734, 0.2455], ["H", "2i", 0.4378, 0.5842, 0.764], ["H", "2i", 0.4618, 0.8956, 0.0825], ["S", "2i", 0.0491, 0.2662, 0.7746], ["S", "2i", 0.1746, 0.6639, 0.9531], ["Cl", "2i", 0.2982, 0.0742, 0.3464]], "relaxed_in": "r²SCAN+rVV10", "starting_structure": "a measured one from the Crystallography Open Database"}, "values": {"band_gap_eV": 3.6, "gap_type": "indirect", "valence_top_at": "Γ", "conduction_bottom_at": "near k = (0.17, 0.46, 0.37)", "least_direct_gap_eV": 3.64, "least_direct_gap_at": "near k = (0.04, 0.31, 0.2)", "band_gap_with_spin_orbit_eV": 3.59}, "ground_state": {"method": "r²SCAN+rVV10", "program": "dft", "energy_above_hull_meV_per_atom": 455, "band_gap_eV": 2.68, "magnetic_order": "none"}, "notes_on_the_results": {"notes": ["The gap with spin–orbit coupling is HSE06's, less the 0.01 eV that the coupling takes from the gap in r²SCAN on this structure.", "The remaining notes are on the crystal's structure and ground state.", "Its volume ends 6% smaller than in the measured structure from which it began. The calculation leaves out thermal and zero-point expansion."]}, "run_times": {"this_property": ["HSE06 single point with band energies (74 atoms, 12 k-points, bands at 9 k-points): 56 s on 32 vCPUs (AMD EPYC).", "r²SCAN single point, 2 runs (74 atoms): 14 s (18 k-points) and 31 s (60 k-points) on 16 vCPUs (AMD EPYC).", "r²SCAN single point with band energies, 3 runs (74 atoms, 18 k-points): from 22 s (bands at 30 k-points) to 45 s (bands at 69 k-points) on 16 vCPUs (AMD EPYC), summing to 1.8 min.", "r²SCAN+SOC single point with band energies (74 atoms, 18 k-points, with a search for the band edges over many further k-points): 49 s on 16 vCPUs (AMD EPYC).", "Together these used 84 vCPU-minutes.", "Of these, the runs added for a study of the band edges with spin–orbit coupling (methods run: r²SCAN, r²SCAN+SOC) used 54 vCPU-minutes.", "A calculation may also rest on runs that weren't added for it."]}}